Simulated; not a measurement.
{"formula": "YMn2O5", "space_group": "Pbam", "property": "surface energy and band edges", "of": {"face": "(0 1 0)", "terminations": ["Y, with 2 O at 0.30 Å beneath it as cut", "Mn, with O at 0.70 Å beneath it as cut"]}, "method": {"name": "r²SCAN+U (U = 1.7 eV on Mn) on a slab", "program": "dft"}, "notes": ["The slab's two sides differ, so its energy and stress are their means, and any pair of numbers is in the order of the terminations.", "With a U, the d or f electrons at a face may have several states, and no other was sought.", "The slab is bare and stoichiometric. A learned potential (PET-OMat) chose its cut.", "The remaining notes are on the crystal's structure and ground state.", "In our tests on oxides, the gap in r²SCAN with a U missed measured ones by 0.5 eV on average, and was about as often too wide as too narrow.", "r²SCAN+U can choose the wrong magnetic order, or give one to a crystal that really has none."], "caution": "Some of these results are doubtful; see the notes after them.", "structure": {"cell": {"a": 7.266, "b": 8.49, "c": 5.686}, "sites": [["Y", "4g", 0.1379, 0.3288, 0], ["Mn", "4e", 0, 0, 0.2548], ["Mn", "4h", 0.0873, 0.6507, 0.5], ["O", "4f", 0, 0.5, 0.2713], ["O", "4g", 0.1624, 0.056, 0], ["O", "4h", 0.1512, 0.0675, 0.5], ["O", "8i", 0.1053, 0.794, 0.2428]], "relaxed_in": "r²SCAN+U (U = 1.7 eV on Mn)", "starting_structure": "a calculated one from the Materials Project", "slab": {"atoms": 128, "thickness_A": 34.0, "surface_cell": {"a": 5.69, "b": 7.27, "gamma": 90.0}}}, "values": {"mean_surface_energy_J_per_m2": null, "ionisation_energy_eV": null, "electron_affinity_eV": null}, "ground_state": {"method": "r²SCAN+U", "program": "dft", "energy_above_hull_meV_per_atom": 0, "magnetic_order": "antiferromagnetic"}, "notes_on_the_results": {"notes": ["As cut, the slab has an electric field inside, from a polar cut or from charge that passes between its sides, and it wasn't relaxed. Another termination of this face needn't have one. Such a field tilts a slab's levels, and makes its energy depend on its thickness. So its figures are unreliable, and none is given as a value.", "The cut breaks 9.7 Mn–O (1.91 Å) and 9.7 Y–O (2.32 to 2.41 Å) bonds per nm², for the two new faces together."], "on_the_method": {"known_error": "None applies, since it gives no value."}}, "run_times": {"this_property": ["The learned potential PET-OMat, first guess at the structure, which DFT may not use (64 atoms): 12 s on 4 vCPUs (AMD EPYC).", "The learned potential PET-OMat, screening and relaxations of candidate slabs, 5 runs: from 38 s (at most 96 atoms) to 12 min (at most 200 atoms, 8 faces) on 16 vCPUs, summing to 19 min.", "r²SCAN+U relaxation in a fixed cell, 13 runs (spin-polarised): from 77 s (64 atoms, 9 k-points, cell with vacuum, 6 steps) to 18 min (128 atoms, 16 k-points, cell with vacuum, 7 steps) on 16 vCPUs, summing to 1.7 h.", "r²SCAN+U single point, 24 runs (spin-polarised): from 22 s (64 atoms, 20 k-points) to 16 min (192 atoms, 10 k-points, cell with vacuum) on 16 vCPUs, summing to 2.2 h.", "r²SCAN+U single point, 5 runs (spin-polarised, cell with vacuum): from 24 min (128 atoms, 80 k-points) to 36 min (192 atoms, 30 k-points) on 32 vCPUs (Intel Xeon), summing to 2.5 h.", "r²SCAN+U single point with band energies, 5 runs (spin-polarised): from 34 s (64 atoms, 12 k-points, bands at 1 k-point) to 50 min (192 atoms, 10 k-points, bands at 14 k-points, cell with vacuum) on 16 vCPUs, summing to 1.9 h.", "HSE06 single point with band energies (64 atoms, 8 k-points, bands at 3 k-points, spin-polarised): 2.4 min on 32 vCPUs (AMD EPYC).", "HSE06 single point, 3 runs (128 atoms, 3 k-points, spin-polarised, cell with vacuum): 2.0 to 3.8 h each on 32 vCPUs, summing to 7.9 h.", "HSE06 single point, unfinished (64 atoms, 9 k-points, spin-polarised, cell with vacuum): 20 h on 16 vCPUs (AMD EPYC).", "Together these used 752 vCPU-hours.", "These runs were for 7 cuts of its faces together."]}}